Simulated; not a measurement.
{"formula": "CaRhIO6", "space_group": "P-31c", "property": "band gap", "method": {"name": "HSE06, without phonons or spin–orbit coupling, but for the values that name the coupling", "program": "dft", "known_error": "In our tests on 13 compounds of Ru, Rh or Os without moments, to which it gave under 2.3 eV, HSE06's gap was always wider than the measured one, by 0.35 eV on average."}, "notes": ["If this gap lies between the filled and the empty d levels of Rh, excitations within that shell can absorb light far below it.", "HSE06's band edges were sought on its k-mesh, at points where the ground state's bands lie at or near their edges, and where its own levels pointed to a narrower gap. So a place that symmetry doesn't fix is usually taken from those bands, and is only rough.", "The change that spin–orbit coupling makes to the gap is from HSE06 made self-consistent with it.", "Coordinates of k are in the reciprocal axes of the conventional cell."], "values": {"band_gap_eV": 3.44, "gap_type": "indirect", "valence_top_at": "near k = (0.51, −0.01, 0.25)", "conduction_bottom_at": "Γ", "least_direct_gap_eV": 3.69, "least_direct_gap_at": "Γ", "band_gap_with_spin_orbit_eV": 3.42, "least_direct_gap_with_spin_orbit_eV": 3.66}, "structure": {"cell": {"a": 5.179, "c": 9.995}, "sites": [["Ca", "2b", 0, 0, 0], ["Rh", "2c", "1/3", "2/3", 0.25], ["I", "2d", "2/3", "1/3", 0.25], ["O", "12i", 0.0169, 0.3721, 0.6436]], "relaxed_in": "r²SCAN", "starting_structure": "a calculated one from the Alexandria database"}, "ground_state": {"method": "r²SCAN", "program": "dft", "energy_above_hull_meV_per_atom": 0, "band_gap_eV": 2.15, "band_gap_with_spin_orbit_eV": 2.13, "magnetic_order": "none"}, "run_times": {"this_property": ["HSE06 single point with band energies, 2 runs (18 atoms): 29 s (32 k-points, bands at 1 k-point) and 33 s (48 k-points, bands at 6 k-points) on 16 vCPUs (Intel Xeon).", "HSE06+SOC single point with band energies (18 atoms, 32 k-points, bands at 1 k-point): 98 s on 32 vCPUs (Intel Xeon).", "Together these used 69 vCPU-minutes."]}}